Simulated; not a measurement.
{"film": "amorphous InGaZnO₄ of low density (4.75 g/cm³)", "defect": "one added H", "method": "Plane-wave PAW DFT in VASP 6.6.1, with the potentials In_d, Ga_d_GW, Zn, O and H, at 450 eV, in a periodic amorphous cell of about 72 metal atoms, made self-consistent at the one k-point (¼, ¼, ¼). Each run begins with a rough one in PBEsol, which in a charged cell gives a BRMIX warning, as it starts from neutral atoms. Every run is a single point at a structure that r²SCAN relaxed in our DFT code, in a cell that a learned potential had quenched. A defect's structure is a minimum from a search about one site. It needn't be the lowest there, nor its charge the stable one. The cell has one defect for about 100 O, and a uniform background cancels any charge. Its O are matched to the perfect film's by the least movement, which also names any vacant site, and a distance from the defect is from the nearest of that site and its H. r²SCAN and LAK are meta-GGAs, and HSE06 is a screened hybrid. A quadrupole coupling, as NMR sees it, is C_Q = eQV_zz/h, where V_zz is the largest principal value in size of the electric field gradient at the nucleus, with the atoms at rest and no spin. η is that tensor's asymmetry, from 0 to 1, and near 1 the sign of C_Q means little. Q is 2.85783 for ²H, −25.58 for ¹⁷O, 772 for ¹¹⁵In, 107 for ⁷¹Ga and 122 for ⁶⁷Zn, in mb (Pyykkö, Mol. Phys. 116, 1328, 2018), the last good to 8%. The cores are frozen, so their polarisation is left out. The atoms described are any H, any hydroxyl's O, the nearest metal to any H on metal and, where electrons are trapped, the nearby metal or pair of metals whose spheres gain most s electrons in r²SCAN. Beside an H, those must also match the metals that hold the electrons in our DFT code. If that leaves no O or no metal, the most changed one is added, which is that within 4 Å whose 1s level the defect moves most, up or down. In, Ga and Zn count as bonded to O within 2.65, 2.35 and 2.5 Å, and to H within 2.45, 2.2 and 2.25, and H to O within 1.3.", "film's_making": "The film is modelled by 8 cubic, periodic and stoichiometric cells of 168 atoms, with no surface and no hydrogen of their own. A learned potential cooled each from a melt, at 10 K/ps from 1,900 to 700 K, in a swollen box that it then released, which left it less dense, with wider voids. r²SCAN relaxed the cells to zero pressure, though a cube keeps a shear stress of about 1 GPa, and aged them: it put a vacancy (neutral, and +2) or a proton at each O, or a hydride beside each metal atom, relaxed, undid that and relaxed again, and kept any form that was over 0.04 eV lower with no O–O or metal–metal bond. A wider search can still find lower ones. A sputtered or ALD film isn't made so, and its structure may differ.", "known_errors": "Against PySCF's r²SCAN with all electrons in 11 small molecules, the gradients at In, Ga and Zn were on average 10 to 12% too small with the usual potentials, and 2 to 4% with semicore ones, which free the next s and p shells. With either they were about 4% too small at O, and 3% too large at H. In four cells of amorphous InGaZnO₄, semicore potentials raised In's by 10%, Ga's by 9% and Zn's by 4%. No value here is corrected for that. In five defects' cells with the usual potentials, a cutoff of 600 eV or four k-points moved an element's in r²SCAN by under 1% on average. No larger cell was tried, and no second code has repeated a film.", "lab_check": "Against seven measured couplings of Zn, Ga and O in crystalline oxides and hydroxides, r²SCAN's median miss was 20%, which misses our bar of 15%, LAK's 20% and HSE06's 18%. r²SCAN's were 20 to 26% too small at three Ga, 43% at the one Zn, and up to 17% too large at three O. With semicore potentials, which we tried afterwards, its median miss was 18%. We found none at In or H, or in a film.", "series": "Quadrupole couplings: added H atoms in amorphous InGaZnO₄ of low density (4.75 g/cm³)", "cell": {"name": "cell 8, site 141", "atoms_with_no_defect": "In24 Ga24 Zn24 O96", "side_Å": 13.98, "film's_density_g/cm³": 4.75}, "charge": "−1", "hydrogen_is": "H on metal", "atoms_within_4_Å_of_the_defect_or_described_below,_by_their_numbers_in_this_cell,_xyz_in_Å": "H 168: 0.00 0.00 0.00; Zn 63: -0.42 -0.23 1.60; In 8: -1.51 -0.08 -1.48; O 153: -1.82 -1.82 -0.39; O 164: -0.68 1.78 -1.83; Zn 51: -0.16 -2.87 0.10; In 0: 1.37 1.97 -1.61; O 105: 1.91 -0.06 -2.21; O 111: 0.35 1.29 2.63; O 135: -2.33 -0.14 1.87; O 141: 2.07 2.17 0.37; O 115: -0.25 -2.27 2.00; O 92: 1.74 -2.64 -0.46; Ga 35: 0.80 2.75 1.56; Ga 36: 2.03 -1.89 -2.14; O 165: -0.72 3.35 0.74; Ga 46: -2.98 -1.57 1.00; O 79: 2.95 -0.48 1.97; O 114: -3.47 0.75 -1.19; Ga 44: -0.95 3.52 -1.13; O 103: -1.70 -1.26 -3.20; In 20: 2.99 -2.36 1.17", "about_this_form": ["This form came from a search for H on metal, which usually isn't the lowest at this charge: in r²SCAN a hydroxyl beside a metal–metal bond is often lower."], "nuclei": [{"nucleus": "²H of atom 168", "is": "an H on metal", "neighbours_(and_how_many_O_each_metal_has)": "Zn at 1.67 Å (3 O), In at 2.12 Å (4 O); nearest O at 2.61 and 2.64 Å", "C_Q_MHz": {"r²SCAN": 0.046, "LAK": 0.047, "HSE06": 0.048}, "η": {"r²SCAN": 0.33, "LAK": 0.34, "HSE06": 0.32}}, {"nucleus": "¹⁷O of atom 153", "is": "the most changed O within 4 Å", "neighbours_(and_how_many_O_each_metal_has)": "Ga at 1.83 Å (4 O), Zn at 2.03 Å (4 O), In at 2.08 Å (4 O)", "from_the_defect_Å": 2.61, "in_the_perfect_film": "Ga at 1.89 Å (4 O), In at 2.08 Å (4 O), Zn at 2.10 Å (4 O), Zn at 2.25 Å (4 O)", "moved_from_there_Å": 1.0, "in_the_perfect_film_in_r²SCAN": {"C_Q_MHz": 3.3, "η": 0.81}, "C_Q_MHz": {"r²SCAN": 5.32, "LAK": 4.97, "HSE06": 5.43}, "η": {"r²SCAN": 0.36, "LAK": 0.39, "HSE06": 0.37}}, {"nucleus": "⁶⁷Zn of atom 63", "is": "the nearest metal to an H on metal", "neighbours": "O at 1.92, 2.00 and 2.08 Å; H at 1.67 Å; nearest metal Ga at 2.95 Å", "from_the_defect_Å": 1.67, "in_the_perfect_film": "O at 1.91, 1.92, 2.00 and 2.25 Å; nearest metal Ga at 2.72 Å", "moved_from_there_Å": 0.5, "in_the_perfect_film_in_r²SCAN": {"C_Q_MHz": 33.0, "η": 0.46}, "C_Q_MHz": {"r²SCAN": 13.0, "LAK": 13.1, "HSE06": 13.2}, "η": {"r²SCAN": 0.8, "LAK": 0.79, "HSE06": 0.79}}], "other_atoms_within_4_Å": {"columns": "the atom (and its neighbours), its distance from the defect in Å, C_Q in MHz in the perfect film in r²SCAN, the same here in r²SCAN, LAK and HSE06, and η here in r²SCAN", "rows": ["In 8 (4 O and 1 H, was 4 O) 2.12 -218 -259 -256 -274 0.73", "O 164 (In2Ga) 2.64 5.48 5.23 4.83 5.41 0.49", "Zn 51 (4 O) 2.88 27.5 30.2 30.8 30.3 0.30", "In 0 (5 O) 2.89 -270 -277 -275 -292 0.28", "O 105 (InGa2) 2.92 5.28 5.24 4.83 5.44 0.45", "O 111 (InGaZn) 2.95 5.37 4.58 4.28 4.70 0.36", "O 135 (GaZn2) 2.99 3.72 5.11 4.68 5.30 0.17", "O 141 (In2Ga) 3.02 5.23 5.34 4.87 5.62 0.21", "O 115 (InZn3) 3.04 3.29 3.78 3.61 3.90 0.14", "O 92 (InGaZn) 3.20 5.12 4.84 4.41 5.04 0.62", "Ga 35 (4 O) 3.26 -11.3 -8.0 -7.9 -8.1 0.64", "Ga 36 (4 O) 3.50 -7.1 7.8 7.9 7.9 0.76", "O 165 (InGa2) 3.51 5.75 5.58 5.11 5.83 0.52", "Ga 46 (4 O) 3.51 20.0 18.4 18.4 19.0 0.54", "O 79 (In3) 3.58 4.48 4.54 4.06 4.88 0.62", "O 114 (InGa2) 3.74 5.19 5.41 4.94 5.66 0.46", "Ga 44 (4 O) 3.81 -19.4 -20.5 -20.6 -21.7 0.40", "O 103 (In2Ga) 3.84 5.26 5.35 5.05 5.48 0.42", "In 20 (4 O) 3.99 130 134 133 142 0.98"]}, "run_times": ["r²SCAN ground state, with core levels and field gradients, in VASP, 2 runs (168 to 169 atoms): 868 to 1,108 s each on 16 vCPUs (AMD EPYC).", "LAK ground state, with core levels and field gradients, in VASP (169 atoms): 795 s on 16 vCPUs (Intel Xeon).", "HSE06 ground state, with core levels and field gradients, in VASP (169 atoms): 3,311 s on 16 vCPUs (Intel Xeon)."]}